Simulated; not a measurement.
{"formula": "YAg", "space_group": "Pm-3m", "property": "relaxed structure and ground state", "method": {"name": "r²SCAN+D3", "program": "dft", "in_general": "The crystal is relaxed with density functional theory in a plane-wave PAW code, using r²SCAN+D3, with spin. That is r²SCAN, a meta-GGA functional, with the D3(BJ) correction for dispersion forces. DFT starts from a learned potential's guess (PET-MAD or PET-OMat) where that lies near the starting structure, and from the starting structure too where the guess goes far. A few collinear magnetic orders are tried wherever a moment survives, and the relaxation keeps the starting symmetry unless such an order lowers it. All this is at 0 K, for perfectly ordered crystals, without zero-point energy, spin–orbit coupling or a Hubbard U. D3 adds an attraction between pairs of atoms, whose strength goes by their elements and their numbers of neighbours. It is used with Becke–Johnson damping and without its three-body term. D4 has one, but its pair terms differ too, since they depend on charges and have other fitted numbers. In the binding between layers, chains or molecules, that difference outweighed the triples in about half of 38 crystals that we compared. For some elements the pairs' strength can change abruptly with the number of neighbours, which put steps of up to 75 meV per atom in the energies of their measured crystals as we scaled the cells. Such steps turned up with Cr, Mn, Fe, Co, Ni, Ge, Mo, Tc, Ru, Pd, In, Sn, W, Re, Tl and Pb, though seldom with some of them."}, "values": {"volume_Å3_per_atom": 23.34, "density_g_per_cm3": 7.0, "formation_energy_eV_per_atom": -0.319, "band_gap_eV": 0.0, "magnetic_order": "none"}, "structure": {"cell": {"a": 3.601}, "sites": [["Y", "1a", 0, 0, 0], ["Ag", "1b", 0.5, 0.5, 0.5]], "relaxed_in": "r²SCAN+D3", "starting_structure": "a measured one from the Crystallography Open Database", "before_relaxation": {"space_group": "Pm-3m", "cell": {"a": 3.61}, "sites": [["Y", "1a", 0, 0, 0], ["Ag", "1b", 0.5, 0.5, 0.5]]}}, "measured": ["Measured at an unlisted temperature: a = 3.610 Å (IMD special report series 10, 303, 1964; COD 1509564). The relaxed volume is 0.8% smaller."], "notes_on_the_results": {"notes": ["Relaxed YAg: space group Pm-3m, 2 atoms in the primitive cell, 23.34 Å³ per atom, 7.00 g/cm³", "Neighbours: Y has 8 Ag at 3.12 Å and 6 Y at 3.60 Å. Ag has 8 Y at 3.12 Å and 6 Ag at 3.60 Å.", "Formation energy: −0.319 eV per atom, from hcp Y (space group P6_3/mmc, ferromagnetic in r²SCAN+D3, unlike the real metal; the moments lower it by about 40 meV per atom) and fcc Ag (space group Fm-3m).", "Magnetism: no moments. No lower state came from starting with parallel or opposed spins.", "Band gap (r²SCAN+D3): none, so it is a metal. The density of states at the Fermi level, averaged over about 0.1 eV, is 0.55 per eV per atom."]}, "run_times": {"this_calculation": ["r²SCAN+D3 single point, 10 runs: from 1 s (2 atoms, 1,372 k-points, light settings) to 18 s (4 atoms, 864 k-points, spin-polarised, light settings) on 4 vCPUs, summing to 58 s.", "r²SCAN+D3 relaxation, 2 runs (2 atoms): 8 s (4,394 k-points, 4 steps) and 13 s (2,048 k-points, 5 steps) on 4 vCPUs.", "r²SCAN+D3 single point with band energies (2 atoms, 11×11×11 k-mesh, bands at 176 k-points): 2 s on 4 vCPUs (AMD EPYC).", "s-dftd3, D3 dispersion energies at several volumes (2 atoms): 1 s on 4 vCPUs (AMD EPYC).", "Together these used 5.5 vCPU-minutes."]}}